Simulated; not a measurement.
{"formula": "YAg", "space_group": "Pm-3m", "property": "relaxed structure and ground state", "method": {"name": "MS2", "program": "VASP 6.6.1", "in_general": "The crystal is relaxed with density functional theory in VASP, a plane-wave PAW code, using MS2, a meta-GGA functional, with spin. DFT starts from a learned potential's guess (PET-MAD or PET-OMat) where that lies near the starting structure, and from the starting structure too where the guess goes far. A few collinear magnetic orders are tried wherever a moment survives, and the relaxation keeps the starting symmetry unless such an order lowers it. All this is at 0 K, for perfectly ordered crystals, without zero-point energy, spin–orbit coupling, a Hubbard U or long-range dispersion forces. VASP gives the energies, forces and stresses, and our own optimiser moves the atoms and the cell, with the stress corrected for the finite cutoff. In our tests, runs on one structure settled in states up to 0.17 eV per atom apart, and volumes were up to 8% too small."}, "structure": {"cell": {"a": 3.613}, "sites": [["Y", "1a", 0, 0, 0], ["Ag", "1b", 0.5, 0.5, 0.5]], "relaxed_in": "MS2", "starting_structure": "a measured one from the Crystallography Open Database", "before_relaxation": {"space_group": "Pm-3m", "cell": {"a": 3.61}, "sites": [["Y", "1a", 0, 0, 0], ["Ag", "1b", 0.5, 0.5, 0.5]]}}, "values": {"volume_Å3_per_atom": 23.59, "density_g_per_cm3": 6.93, "formation_energy_eV_per_atom": -0.329, "band_gap_eV": 0.0, "magnetic_order": "none"}, "measured": ["Measured at an unlisted temperature: a = 3.610 Å (IMD special report series 10, 303, 1964; COD 1509564). The relaxed volume is 0.2% larger."], "notes_on_the_results": {"notes": ["Relaxed YAg: space group Pm-3m, 2 atoms in the primitive cell, 23.59 Å³ per atom, 6.93 g/cm³", "Neighbours: Y has 8 Ag at 3.13 Å and 6 Y at 3.61 Å. Ag has 8 Y at 3.13 Å and 6 Ag at 3.61 Å.", "Formation energy: −0.329 eV per atom, from hcp Y (space group P6_3/mmc, ferromagnetic in MS2, unlike the real metal) and fcc Ag (space group Fm-3m).", "Magnetism: no moments. No lower state came from starting with parallel or opposed spins.", "Band gap (MS2): none, so it is a metal. The density of states at the Fermi level, averaged over about 0.1 eV, is 0.59 per eV per atom."]}, "run_times": {"this_calculation": ["VASP, MS2 single point, 6 runs (light settings): from 30 s (2 atoms, 864 k-points) to 5.1 min (4 atoms, 432 k-points, spin-polarised) on 4 vCPUs (AMD EPYC), summing to 17 min.", "The learned potential PET-OMat, finite-difference Hessian to precondition DFT's relaxation, 2 runs (2 atoms): 8 s each on 4 vCPUs (AMD EPYC).", "VASP, MS2 relaxation, 2 runs (2 atoms, 3 steps): 2.9 min (11×11×11 k-mesh) and 3.1 min (2,916 k-points) on 4 vCPUs (AMD EPYC).", "VASP, MS2 single point with band energies (2 atoms, 11×11×11 k-mesh, bands at 118 k-points): 1.9 min on 4 vCPUs (AMD EPYC).", "Together these used 1.7 vCPU-hours."]}}